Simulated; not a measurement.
{"formula": "La2CuPtO6", "space_group": "P2_1/m", "property": "refractive index and optical absorption", "method": {"name": "r²SCAN by independent particles, moved to HSE06's gap, without excitons, local fields, phonons or spin–orbit coupling", "program": "dft", "known_error": "We have no test on magnets, and in our tests on 54 other crystals with direct gaps over 1.2 eV, it missed the refractive index measured below the gap by 3% on average."}, "notes": ["The onsets share the error of HSE06's gap. In our tests on nine magnetic oxides of copper, HSE06's gap was always wider than the measured one, by 1.4 eV on average.", "The remaining notes are on the crystal's structure and ground state.", "r²SCAN can choose the wrong magnetic order, or give one to a crystal that really has none."], "caution": "Some of these results are doubtful; see the notes after them.", "structure": {"cell": {"a": 7.653, "b": 7.641, "c": 8.598, "beta": 90.91}, "sites": [["La", "2e", 0.2149, 0.25, 0.2472], ["La", "2e", 0.2297, 0.25, 0.8007], ["La", "2e", 0.7225, 0.25, 0.7863], ["La", "2e", 0.7247, 0.25, 0.2313], ["Cu", "2a", 0, 0, 0], ["Cu", "2b", 0.5, 0, 0], ["Pt", "2c", 0, 0, 0.5], ["Pt", "2d", 0.5, 0, 0.5], ["O", "2e", 0.0805, 0.25, 0.5389], ["O", "2e", 0.4798, 0.25, 0.4194], ["O", "2e", 0.5344, 0.25, 0.0114], ["O", "2e", 0.9621, 0.25, 0.9786], ["O", "4f", 0.0436, 0.5406, 0.7307], ["O", "4f", 0.2484, 0.5387, 0.4251], ["O", "4f", 0.2501, 0.0369, 0.033], ["O", "4f", 0.4524, 0.0438, 0.729]], "relaxed_in": "r²SCAN", "starting_structure": "a guess, made by putting other elements into another crystal's structure, and relaxing or resizing it with learned potentials"}, "values": {"refractive_index_at_long_wavelengths": 2.54, "electronic_permittivity": 6.45, "refractive_index_at_589_nm": 2.83, "refractive_index_at_589_nm_by_polarisation": {"along c": 2.64, "along a": 2.91, "along b": 2.92}, "birefringence_at_long_wavelengths": 0.133, "birefringence_at_589_nm": 0.285, "abbe_number": null, "onset_of_direct_absorption_at_1_per_μm_eV": 2.38, "onset_above_band_gap_eV": 0.17, "onset_of_direct_absorption_at_10_per_μm_eV": 2.62, "direct_absorption_at_589_nm_per_μm": 0, "efficiency_of_an_ideal_solar_cell_0.5_μm_thick_by_direct_absorption_percent": 13.5}, "ground_state": {"method": "r²SCAN", "program": "dft", "energy_above_hull_meV_per_atom": 0, "magnetic_order": "antiferromagnetic"}, "notes_on_the_results": {"notes": ["Every transition is moved up by 1.33 eV, which makes the least direct gap 2.37 eV, as in HSE06. The band gap in HSE06 is 2.21 eV, and without phonons nothing is absorbed between the two.", "The transition across r²SCAN's least direct gap is forbidden or nearly so: its Kane energy 2|p|²/m is under 0.01 eV. The first transition at that point whose mean Kane energy is 1 eV or more lies 1.87 eV higher.", "The polarisations' onsets lie close together: their spread, from where one reaches 1 per μm to where all do, is 0.04 eV.", "Up to 9 eV, the mean ε₂, smoothed by 0.1 eV, has peaks of 4.6 at 2.8 eV, 6.3 at 4.3 eV and 4.8 at 7.8 eV.", "The mean index rises by 0.5044 from 656 to 486 nm, for an Abbe number of 3.6, which doesn't count, since the crystal absorbs at or near those wavelengths.", "Sunlight (AM1.5G) offers 10.5 mA/cm² above the band gap of 2.21 eV, of which a film 500 nm thick on a mirror, with no reflection at its front, absorbs 7.7 by direct transitions. With only the radiative loss of a perfect absorber with that gap, a film's efficiency would be 13.5%. That is as uncertain as the absorption near the edge.", "The shift exceeds the gap that it corrects, so the strength of the absorption near the edge is uncertain. Where that absorption is strong, the index is uncertain too, even at long wavelengths. In a magnet one shift for all transitions is crude, and those within an ion's own shell, which colour many such crystals, are missing. If p, d or f levels of Pt form a band edge, spin–orbit coupling mixes them, which can brighten a weak or forbidden transition, though not one that parity forbids. r²SCAN misplaces the f levels of La, so the transitions from or to them are unreliable.", "The remaining notes are on the crystal's structure and ground state.", "Without a U, the gap in r²SCAN of a compound with moments on an open d shell can be several times too narrow."]}, "run_times": {"this_property": ["HSE06 single point with band energies (80 atoms, 9 k-points, bands at 3 k-points, spin-polarised): 2.4 min on 32 vCPUs (AMD EPYC).", "r²SCAN single point with independent-particle optics (80 atoms, 50 k-points, 834 bands, k·p interpolation between the k-points, spin-polarised): 11 min on 16 vCPUs (AMD EPYC).", "r²SCAN single point with independent-particle optics (80 atoms, 50 k-points, 1 k-point for the optics, 331 empty bands, spin-polarised): 6.7 min on 16 vCPUs (AMD EPYC).", "Together these used 6.0 vCPU-hours."]}}